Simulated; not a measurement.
{"formula": "GeS", "space_group": "Pnma", "property": "point defect", "of": {"defect": "Ge on S's site"}, "method": {"name": "r²SCAN+rVV10 supercell at one k-point, searched from several starting structures in PBEsol, corrected for its size, and set against HSE06's band edges", "program": "VASP 6.6.1, with our DFT code for the band edges and the permittivity, and pydefect 0.10.1 for the correction", "known_error": "This sort of defect wasn't checked systematically, but donors' levels deeper than 0.1 eV were 0.4 eV from measured ones on average, and anion vacancies' 0.6 eV; formation energies were 0.5 eV off for Schottky and Frenkel pairs, nearly all in halides, and a like calculation of neutral oxygen vacancies was 0.8 eV off."}, "notes": ["Charges from +2 to −2 were calculated, in a supercell of 48 atoms whose images lie 9.6 Å apart. There, at one mean-value k-point, away from Γ, VASP relaxed 16 defect structures with PBEsol, and then, with r²SCAN+rVV10, the best at each charge that the defect held. A relaxation stops, often at its first step in the second functional, once it is predicted to gain under 4 meV more in the first or 8 meV in the second, and that gain is counted. One that runs out of steps may have up to 50 meV left. The size correction (after Kumagai and Oba) uses a static permittivity of 16 to 20 by axis.", "Only the nearest neighbours are listed, so longer bonds may be left out.", "The remaining notes are on the crystal's structure and ground state.", "The gap in r²SCAN+rVV10 is typically 20 to 30% too narrow, by our tests."], "caution": "Some of these results are doubtful; see the notes after them.", "structure": {"cell": {"a": 10.573, "b": 3.605, "c": 4.424}, "sites": [["Ge", "4c", 0.1244, 0.25, 0.1302], ["S", "4c", 0.3476, 0.25, 0.9902]], "relaxed_in": "r²SCAN+rVV10", "starting_structure": "a measured one from the Crystallography Open Database"}, "values": {"host_band_gap_eV": 1.69, "stable_charges": [2, 0, -2], "further_charges_may_be_stable": true, "transition_levels": [{"charges": "+2/0", "above_valence_band_eV": 0.28, "below_conduction_band_eV": 1.41}, {"charges": "0/-2", "above_valence_band_eV": 0.71, "below_conduction_band_eV": 0.98}], "formation_energy_with_fermi_level_at_valence_band_top_eV": {"+2": 1.4, "+1": 1.7, "0": 1.95, "-1": 2.68, "-2": 3.36}, "formation_energy_with_fermi_level_in_mid_gap_eV": 1.67, "growth_for_these_energies": {"favours_the_defect": "most", "chemical_potentials_from_elements_at_0_K_eV": {"Ge": 0.0, "S": -0.6}, "in_equilibrium_with": ["the phases into which the crystal would decompose, in its place", "elemental Ge"]}, "capture_of_a_carrier": {"charge_before": 0, "captures": "electron", "zero_phonon_line_eV": 0.96, "relaxation_energy_eV": 0.26, "mean_phonon_energy_meV": 20, "huang_rhys_factor": 13.3, "classical_barrier_to_nonradiative_capture_eV": 0.46, "emission_peak_if_radiative_eV": 0.7, "emission_width_at_300_K_eV": 0.28}}, "ground_state": {"method": "r²SCAN+rVV10", "program": "our DFT code", "energy_above_hull_meV_per_atom": 20, "magnetic_order": "none"}, "notes_on_the_results": {"notes": ["Aligned by the mean electrostatic potential, HSE06's valence-band top lies 0.20 eV below r²SCAN+rVV10's, and its conduction-band bottom 0.21 eV above r²SCAN+rVV10's, whose gap is 1.28 eV with the supercell's settings. Unless it is said below, a deep level stays put while those edges move, so its depth changes by that edge's shift.", "The level (+2/0) takes more than one electron at once, but there the charge +1 lies 0.02 eV higher, so near that a negative U isn't shown. The level (0/−2) takes more than one electron at once, but there the charge −1 lies 0.02 eV higher, so near that a negative U isn't shown.", "At a charge of −2, it has 4 Ge at 2.46 to 2.53 Å, where S had 3 Ge at 2.43 Å, and one Ge atom has moved 0.8 Å towards the defect's site. At a charge of 0, it has 3 Ge at 2.48 to 2.51 Å, where S had 3 Ge at 2.43 Å. At a charge of +2, it has 2 S at 2.40 to 2.44 Å and 2 Ge at 2.51 to 2.63 Å, where S had 3 Ge at 2.43 Å, and lies 0.9 Å off the site, and 2 Ge atoms have moved 0.9 to 1.1 Å off their sites.", "These energies put the crystal 20 meV per atom above its competing phases of other formulas, which is within the functional's error, so it is taken as level with them, which narrows the chemical potentials' range or fixes them.", "At a charge of 0 the defect can capture an electron from the conduction-band bottom, which frees 0.96 eV. The atoms then move, by 4.5 amu^½ Å in mass-weighted distance, and give 0.26 eV to phonons, so the emission peaks at 0.70 eV. Of that relaxation, 0.07 eV is the correction for the cell's size, mostly for the ions' polarisation beyond it. The motion and its forces are only those within the cell. By the forces that set off that motion, the phonons' mean energy is 20 meV, and so the Huang–Rhys factor is 13. That makes the band 0.17 eV wide at half its height in the cold, and 0.28 eV at 300 K. The two states' parabolas cross 0.46 eV up, which is the classical barrier to capture without light. Any error in HSE06's gap passes into these energies. This capture is at the level (0/−1), 0.73 eV above the valence-band top and 0.96 eV below the conduction-band bottom. That isn't among the levels above, since the state at a charge of −1 misses being stable by 0.02 eV where it comes nearest. In that state, with one unpaired electron and 47% of the atoms' spin on two Ge, it has 3 Ge at 2.45 to 2.50 Å, where S had 3 Ge at 2.43 Å. Stiff modes rule the phonons' mean energy, so the Huang–Rhys factor is a lower bound. In our tests in GaN, this method's emission peaks were 0.15 to 0.9 eV too low.", "That near the valence-band top, and at so high a charge, (+2/0) may not lie in the gap at all, given the error of the correction for the cell's size.", "With the Fermi level less than 0.01 eV below the conduction-band bottom its energy is below zero, so it would form until it had pushed the Fermi level back."]}, "run_times": {"this_property": ["Our DFT code, r²SCAN single point, 2 runs (8 atoms): 4 s (60 k-points) and 7 s (240 k-points) on 4 vCPUs (AMD EPYC).", "Our DFT code, r²SCAN single point with band energies, 3 runs (8 atoms): from 4 s (60 k-points, bands at 14 k-points) to 10 s (60 k-points, bands at 100 k-points) on 4 vCPUs (AMD EPYC), summing to 21 s.", "Our DFT code, HSE06 single point with band energies (8 atoms, 96 k-points, bands at 3 k-points): 56 s on 16 vCPUs (AMD EPYC).", "Our DFT code, r²SCAN DFPT Γ-point phonons, permittivity and Born charges with their ground state (8 atoms, 120 k-points, 576-point k-mesh for the density and further k-points of its own for the field's response): 55 s on 16 vCPUs (AMD EPYC).", "pydefect, finite-size charge corrections, 17 runs: 2 s each on 4 vCPUs (AMD EPYC), summing to 34 s.", "Its runs, timed or not, include those on the perfect crystal, and any on an element, but not those behind its hull of competing phases."]}}